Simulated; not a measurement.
{"formula": "SbSI", "space_group": "Pnma", "property": "relaxed structure and ground state", "method": {"name": "vdW-DF-cx", "program": "VASP 6.6.1", "in_general": "The crystal is relaxed with density functional theory in VASP, a plane-wave PAW code, using vdW-DF-cx, a nonlocal van der Waals functional, with spin. DFT starts from a learned potential's guess (PET-MAD or PET-OMat) where that lies near the starting structure, and from the starting structure too where the guess goes far. A few collinear magnetic orders are tried wherever a moment survives, and the relaxation keeps the starting symmetry unless such an order lowers it. All this is at 0 K, for perfectly ordered crystals, without zero-point energy, spin–orbit coupling or a Hubbard U. VASP gives the energies, forces and stresses, and our own optimiser moves the atoms and the cell, with the stress corrected for the finite cutoff.", "caveats": ["Spin–orbit coupling, which is left out, may narrow this gap. In our tests on 207 iodides, pooled over methods from PBE and r²SCAN to hybrids and G₀W₀, it took 0.2 eV off the gap in the median, and up to 0.5."]}, "structure": {"cell": {"a": 8.437, "b": 4.056, "c": 10.113}, "sites": [["Sb", "4c", 0.1259, 0.25, 0.1233], ["S", "4c", 0.3422, 0.25, 0.451], ["I", "4c", 0.0102, 0.25, 0.6707]], "relaxed_in": "vdW-DF-cx", "starting_structure": "a measured one from the Crystallography Open Database", "before_relaxation": {"space_group": "Pnma", "cell": {"a": 8.52, "b": 4.1, "c": 10.13}, "sites": [["Sb", "4c", 0.1189, 0.25, 0.1243], ["S", "4c", 0.3404, 0.25, 0.4502], ["I", "4c", 0.008, 0.25, 0.6724]]}}, "values": {"volume_Å3_per_atom": 28.84, "density_g_per_cm3": 5.39, "formation_energy_eV_per_atom": -0.356, "band_gap_eV": 1.49, "least_direct_gap_eV": 1.57, "magnetic_order": "none"}, "measured": ["Measured at an unlisted temperature: a = 8.520 Å, b = 4.100 Å and c = 10.130 Å (Kikuchi et al., Journal of the Physical Society of Japan 23, 337, 1967; COD 1537520). The relaxed volume is 2.2% smaller. In the measured cell, the relaxed fractional coordinates put every atom within 0.06 Å of its measured place."], "notes_on_the_results": {"notes": ["Relaxed SbSI: space group Pnma, 12 atoms in the primitive cell, 28.84 Å³ per atom, 5.39 g/cm³", "Neighbours: Sb has 3 S (1 at 2.51 and 2 at 2.69 Å) and 4 I (2 at 3.13 and 2 at 3.71 Å) [1 more S at 3.78 Å]. S has 3 Sb (1 at 2.51 and 2 at 2.69 Å). I has 4 Sb (2 at 3.13 and 2 at 3.71 Å, the nearest two 81° apart). The shortest Sb–Sb distance is 3.85 Å.", "The strongest bonds, judged by their lengths, form chains, and the shortest contact between those is S–I at 3.58 Å.", "Formation energy: −0.356 eV per atom, from rhombohedral Sb (space group R-3m), orthorhombic S₈ (space group Fddd) and solid I₂ (space group Cmce).", "Magnetism: no moments survive from a start with parallel spins.", "Band gap (vdW-DF-cx): 1.49 eV, indirect, from a point near k = (0.01, 0.21, 0.01) to a point near k = (0.32, 0, 0.44). The least direct gap is 1.57 eV, at a point near k = (0.24, 0, 0.41). Spin–orbit coupling, which is left out, may narrow this gap. In our tests on 207 iodides, pooled over methods from PBE and r²SCAN to hybrids and G₀W₀, it took 0.2 eV off the gap in the median, and up to 0.5. Here k is in the reciprocal axes of the conventional cell."]}, "run_times": {"this_calculation": ["VASP, vdW-DF-cx single point (12 atoms, 16 k-points, spin-polarised, light settings): 53 s on 16 vCPUs (AMD EPYC).", "The learned potential PET-OMat, finite-difference Hessian to precondition DFT's relaxation, 2 runs (12 atoms): 8 to 9 s each on 4 vCPUs (AMD EPYC).", "VASP, vdW-DF-cx relaxation, 2 runs (12 atoms): 4.3 min (16 k-points, 7 steps) and 4.5 min (72 k-points, 3 steps) on 16 vCPUs (AMD EPYC).", "VASP, vdW-DF-cx single point with band energies (12 atoms, 36 k-points, bands at 200 k-points): 7.5 min on 16 vCPUs (AMD EPYC).", "Together these used 4.6 vCPU-hours."]}}